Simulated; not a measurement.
{"formula": "AuRhF5", "space_group": "C2/c", "property": "Mössbauer parameters", "of": {"nucleus": "197Au"}, "method": {"name": "r²SCAN", "program": "dft", "known_error": "Those of linear gold(I) were 11 to 38% too small, and those of square-planar gold(III) up to 1.9 mm/s off, most of all where the measured one is near zero. These runs use the DFT code's usual PAW data, as the ground state did."}, "notes": ["The hyperfine field rests on the calculated magnetic order, leaves out its orbital and dipolar parts, which can be as large, and isn't given as a value. It has hardly been tested at this nucleus, and may be several times off.", "Spin–orbit coupling is left out, which can move the gradients at and beside Au. In our tests it moved some heavy elements' by next to nothing, and Bi's in Bi₂Se₃ by over half.", "The gradients are those of the magnetic state, whose order, uneven filling of the orbitals or slight distortion can give a site a gradient or an asymmetry that the structure's symmetry forbids.", "The line was fitted to shifts from −1.47 to +2.45 mm/s, so one outside that range may be further off.", "The remaining notes are on the crystal's structure and ground state.", "r²SCAN can choose the wrong magnetic order, or give one to a crystal that really has none."], "caution": "The crystal's structure or ground state is in some doubt; see the notes after the results.", "structure": {"cell": {"a": 6.219, "b": 9.477, "c": 7.318, "beta": 102.2}, "sites": [["Au", "4e", 0, 0.3619, 0.25], ["Rh", "4a", 0, 0, 0], ["F", "4e", 0, 0.9194, 0.25], ["F", "8f", 0.0684, 0.1958, 0.4469], ["F", "8f", 0.1781, 0.4729, 0.9227]], "relaxed_in": "r²SCAN", "starting_structure": "a calculated one from the Alexandria database"}, "values": {"sites": {"Au": {"isomer_shift_mm_per_s": null, "quadrupole_splitting_mm_per_s": -1.53, "Vzz_1e21_V_per_m2": -13.7, "asymmetry": 0.54, "Vzz_axis": "at 79° to its shortest bond (to F)", "contact_hyperfine_field_T": null}}}, "ground_state": {"method": "r²SCAN", "program": "dft", "energy_above_hull_meV_per_atom": 99, "magnetic_order": "ferromagnetic"}, "notes_on_the_results": {"notes": ["The parameters are for atoms at rest. Velocities are for the γ ray of 77.3 keV. The splitting has the sign of eQVzz, for the ground level's tabulated quadrupole moment Q of +547 mb (Stone, IAEA, INDC(NDS)-0833, 2021).", "At Au the isomer shift comes out as −5.93 mm/s.", "At Au the calculation gives a contact hyperfine field of −152.3 T, counted as positive along the crystal's net spin moment.", "By Löwdin's projections in the DFT code, Au's d orbitals hold 9.28 electrons, and dxy + dx²−y² − (dxz + dyz)/2 − dz² is −0.55, with z along the axis of Vzz. These counts move charge from anions to cations, so they compare only between sites with like neighbours, and to about 0.03 electron. A positive imbalance makes Vzz more positive, but uneven p orbitals, which aren't counted, often outweigh it.", "The isomer shift is against a source in Pt, from the density at the nucleus by a straight line that is fitted to the measured shifts of 12 sites. It misses those by nearly a fifth of their range, so the shift isn't given as a value.", "The remaining notes are on the crystal's structure and ground state.", "Without a U, the gap in r²SCAN of a compound with moments on an open d shell can be several times too narrow."]}, "run_times": {"this_property": ["r²SCAN single point with electric field gradients (14 atoms, 192 k-points, spin-polarised): 67 s on 4 vCPUs (Intel Xeon).", "r²SCAN single point (14 atoms, 192 k-points, spin-polarised): 29 s on 16 vCPUs (AMD EPYC).", "Together these used 12 vCPU-minutes."]}}